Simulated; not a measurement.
{"formula": "Mg2HfRh4Sn", "space_group": "P4/mmm", "property": "Mössbauer parameters", "of": {"nucleus": "119Sn"}, "method": {"name": "r²SCAN", "program": "dft", "known_error": "In our tests its isomer shifts missed 27 measured ones by 0.12 mm/s on average, and its splittings were typically a quarter off, and too large for tin(II)."}, "notes": ["The parameters are for atoms at rest. Velocities are for the γ ray of 23.87 keV. The splitting has the sign of eQVzz, for the excited level's tabulated quadrupole moment Q of −132 mb (Stone, IAEA, INDC(NDS)-0833, 2021).", "The isomer shift is against CaSnO₃ or SnO₂, from the density at the nucleus by a straight line that is fitted to the measured shifts of 27 sites. How well it ranks similar crystals hasn't been tested.", "Spin–orbit coupling is left out, which can move the gradients at and beside Hf and Sn. In our tests it moved some heavy elements' by next to nothing, and Bi's in Bi₂Se₃ by over half."], "structure": {"cell": {"a": 4.416, "c": 6.423}, "sites": [["Mg", "1a", 0, 0, 0], ["Mg", "1d", 0.5, 0.5, 0.5], ["Hf", "1b", 0, 0, 0.5], ["Rh", "4i", 0, 0.5, 0.2494], ["Sn", "1c", 0.5, 0.5, 0]], "relaxed_in": "r²SCAN", "starting_structure": "a calculated one from the Open Quantum Materials Database"}, "values": {"sites": {"Sn": {"isomer_shift_mm_per_s": 1.23, "quadrupole_splitting_mm_per_s": 0.01, "Vzz_1e21_V_per_m2": -0.137, "asymmetry": 0, "Vzz_axis": "along c"}}}, "ground_state": {"method": "r²SCAN", "program": "dft", "energy_above_hull_meV_per_atom": 0, "magnetic_order": "none"}, "notes_on_the_results": {"notes": ["By Löwdin's projections, Sn's valence shell holds 1.34 s and 3.10 p electrons, of which the p orbital along the axis of Vzz holds 1.02 electrons, and the two across it 1.04 each on average. These counts move charge from anions to cations, so they compare only between sites with like neighbours, and to about 0.03 electron. In our tests an imbalance of under 0.2 electron followed the gradient poorly. In a few test crystals an s electron was worth about +3.6 mm/s of shift, and a p electron −0.4."]}, "run_times": {"this_property": ["r²SCAN single point with electric field gradients (8 atoms, 3,042 k-points): 18 s on 16 vCPUs (AMD EPYC).", "r²SCAN single point with electric field gradients (8 atoms, 1,400 k-points): 26 s on 4 vCPUs (AMD EPYC).", "r²SCAN single point (8 atoms, 720 k-points): 26 s on 4 vCPUs (AMD EPYC).", "Together these used 8.3 vCPU-minutes."]}}